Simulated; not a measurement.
{"formula": "BaTbMn2O6", "space_group": "Cmmm", "property": "relaxed structure and formation energy", "method": {"name": "r²SCAN+U (U = 1.7 eV on Mn)", "program": "our DFT code", "known_error": "On oxides and halides with a U in our tests, it missed measured formation enthalpies by 0.03 eV per atom and volumes by 1% on average. Its competing phases and elements may have used one too. Put on one zero, their energies agreed within 0.13 meV per atom in nine of ten, but about one magnetic run in fifty ended in another state."}, "notes": ["A learned potential took the relaxation's first steps, and DFT finished it. No distortion of lower symmetry was looked for, except any that an order of spins or orbitals brings, so the crystal may be unstable against one.", "The hull is built from a list of measured and predicted phases of these elements, in the same method. Most of those were relaxed by a learned potential and then loosely by DFT, which in a few left the potential's cell as it was.", "The energies of the metals with a U, and of O₂, F₂ and Cl₂, each have a shift that is fitted to measured formation enthalpies.", "The states at the Fermi level are averaged over about 0.1 eV.", "A label such as O1 counts that element's sites, in the structure's order.", "The formation energy is relative to bcc Ba, hcp Tb (taken without spin, though weak 5d moments would lower that metal by about 20 meV per atom in r²SCAN with 4f frozen), Mn's fitted energy and O₂'s fitted energy.", "Tb is calculated as trivalent, with its 4f electrons held in the core, so their moment and levels are left out. Its PAW file is pslibrary's, regenerated with an added f projector that was set by agreement with VASP.", "Holding 4f in the core leaves false steps in formation energy from one lanthanide to the next. In our tests against measurement, and relative to La₂O₃, the sesquioxides in plain r²SCAN are bound too weakly by 0.4 eV for each Pr, 0.25 for Nd and 0.1 for Sm, and too strongly by up to 0.1 for Tb to Er and 0.2 for Tm. Gd's and Lu's, with 4f in the valence, are 0.15 and 0.2 too weak on that scale. The steps are smaller in alloys. The energy above the hull mostly cancels these steps. A frozen 4f shell overstates the lanthanides' contraction.", "r²SCAN+U can choose the wrong magnetic order, or give one to a crystal that really has none."], "caution": "Some of these results are doubtful; see the notes after them.", "structure": {"cell": {"a": 7.707, "b": 7.829, "c": 7.676}, "sites": [["Ba", "4i", 0, 0.2467, 0], ["Tb", "4j", 0, 0.2368, 0.5], ["Mn", "8o", 0.2507, 0, 0.2581], ["O", "4g", 0.2703, 0, 0], ["O", "4h", 0.1947, 0, 0.5], ["O", "4k", 0, 0, 0.2402], ["O", "4l", 0, 0.5, 0.3099], ["O", "8m", 0.25, 0.25, 0.2843]], "relaxed_in": "r²SCAN+U (U = 1.7 eV on Mn)", "before_relaxation": {"source": "a calculated one from the Materials Project", "space_group": "Cmmm", "cell": {"a": 7.806, "b": 7.95, "c": 7.808}, "sites": [["Ba", "4i", 0, 0.2457, 0], ["Tb", "4j", 0, 0.2347, 0.5], ["Mn", "8o", 0.2514, 0, 0.2583], ["O", "4g", 0.2717, 0, 0], ["O", "4h", 0.19, 0, 0.5], ["O", "4k", 0, 0, 0.2386], ["O", "4l", 0, 0.5, 0.3131], ["O", "8m", 0.25, 0.25, 0.2868]]}}, "values": {"formation_energy_eV_per_atom": -2.748, "energy_above_hull_meV_per_atom": 50, "band_gap_eV": 0.0, "states_at_fermi_level_per_eV_per_atom": 0.12, "unenhanced_sommerfeld_coefficient_mJ_per_K2_per_mol_of_atoms": 0.28, "density_g_per_cm3": 7.2, "volume_Å3_per_atom": 11.58, "magnetic_order_without_4f_moments": "ferromagnetic", "kind_of_order_is_decided_in_this_method": true, "net_moment_without_4f_moments_μB_per_formula_unit": 7.0, "dimensions_of_bonding": 3, "is_polar": false, "nearest_neighbours_Å": {"Mn–O": 1.91, "Tb–O": 2.39, "Ba–O": 2.66}, "neighbours": {"Ba": "12 O at 2.66 to 3.10 Å [BaO₁₂ cuboctahedron]", "Tb": "10 O at 2.39 to 2.72 Å [2 more O at 3.13 Å]", "Mn": "6 O at 1.91 to 1.99 Å [MnO₆ octahedron, angles 81 to 97°]", "O1": "2 Mn at 1.99 Å (171° apart) and 4 Ba (2 at 2.66 and 2 at 2.84 Å)", "O2": "2 Mn at 1.91 Å (154° apart) and 2 Tb at 2.39 Å", "O3 and O5": "2 Mn at 1.94 to 1.97 Å (168 to 172° apart), 2 Ba at 2.67 to 2.91 Å and 2 Tb at 2.54 to 2.72 Å", "O4": "2 Mn at 1.96 Å (157° apart), 2 Tb at 2.52 Å and 2 Ba at 3.10 Å"}, "shortest_distances_of_other_pairs_Å": {"Tb–Mn": 3.26, "Ba–Mn": 3.37, "Tb–Tb": 3.71, "Mn–Mn": 3.71, "Ba–Tb": 3.84, "Ba–Ba": 3.85}, "lowest_mixture_of_other_formulas": [{"formula": "BaMnO3", "space_group": "P6_3mc", "share_of_atoms": 0.5, "formation_energy_eV_per_atom": -2.539, "structure_is_from": "the Materials Project"}, {"formula": "TbMnO3", "space_group": "Pnma", "share_of_atoms": 0.5, "formation_energy_eV_per_atom": -3.059, "structure_is_from": "the Materials Project"}], "energy_above_that_mixture_meV_per_atom": 50}, "notes_on_the_results": {"notes": ["Through its 12 O, Ba shares faces with 4 Ba, 2 Tb and 8 Mn, and corners with 4 Ba and 8 Tb. Through its 10 O, Tb shares faces with 2 Ba, 1 Tb and 4 Mn, edges with 3 Tb and 4 Mn, and corners with 8 Ba. Through its 6 O, Mn shares faces with 4 Ba and 2 Tb, edges with 2 Tb, and corners with 6 Mn (Mn–O–Mn 154 to 172°).", "Another structure of this formula, one from the Materials Project in space group P2_1/c, is level with the crystal, and has nearly the same volume.", "The relaxed crystal is itself among the listed phases, one from the Materials Project, and the Materials Project or the COD lists a sample in its space group.", "Occupations of the d shells' natural orbitals, out of 1 for each spin, with U = 1.7 eV on Mn: Mn, majority 1.00, 0.99 × 2, 0.67, 0.63 and minority 0.24, 0.22, 0.10 × 3.", "The electrons with a U may settle in several states, and this is the lowest that a search found in this cell.", "The crystal comes out as a metal with its U, which suits insulators: a U favours moments, and an order of charges or orbitals that would open a gap can be missed."]}, "run_times": {"relaxation_and_ground_state": ["The learned potential PET-OMat, first guess at the structure, which DFT may not use (20 atoms): 10 s on 4 vCPUs (AMD EPYC).", "Our DFT code, r²SCAN+U single point, 18 runs (20 atoms, spin-polarised): from 14 s (32 k-points, light settings) to 27 s (36 k-points) on 4 vCPUs (AMD EPYC), summing to 6.2 min.", "Our DFT code, r²SCAN+U single point, 30 runs (spin-polarised): from 13 s (20 atoms, 108 k-points, light settings) to 96 s (40 atoms, 200 k-points) on 16 vCPUs (AMD EPYC), summing to 17 min.", "Our DFT code, r²SCAN+U search for the lowest filling of the orbitals, 3 runs (20 atoms, 16 k-points, spin-polarised, light settings): 16 to 18 s each on 4 vCPUs (AMD EPYC), summing to 51 s.", "Our DFT code, r²SCAN+U relaxation, 10 runs (spin-polarised): from 36 s (20 atoms, 192 k-points, 6 steps) to 2.7 min (40 atoms, 200 k-points, 7 steps) on 16 vCPUs (AMD EPYC), summing to 12 min.", "Our DFT code, r²SCAN+U single point (20 atoms, 108 k-points, spin-polarised, light settings): 24 s on 16 vCPUs (AMD EPYC).", "Our DFT code, r²SCAN+U single point with band energies, 2 runs (20 atoms, 400 k-points, spin-polarised): 31 s (bands at 15 k-points) and 75 s (bands at 154 k-points) on 16 vCPUs (AMD EPYC).", "Together these used 8.7 vCPU-hours."]}}